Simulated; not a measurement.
{"formula": "Rb3CeSm3S8", "space_group": "R-3m", "property": "Bader charges", "method": {"name": "r²SCAN+rVV10, with Bader's analysis of the density", "program": "our DFT code", "known_error": "In our tests on ten compounds of lanthanides with 4f in the core, our DFT code's charge on the lanthanide was 0.03 to 0.08 e higher than VASP's, and no other element's differed by more."}, "notes": ["Sites are numbered by element in the order of the structure's list, and are given only where an element's atoms differ by 0.05 e or more.", "A Bader charge is not an oxidation state: in a salt it's usually smaller, and in an alloy it also counts how the atoms share the space.", "Our own script averages the atoms' charges, and gives any maximum of the density on a bond between two like atoms of a non-metal or metalloid to those atoms.", "The remaining notes are on the crystal's structure and ground state.", "Sm is calculated as trivalent, with its 4f electrons held in the core, so their moment and levels are left out. Its PAW file is pslibrary's, regenerated with an added f projector that was set by agreement with VASP.", "r²SCAN leaves the 4f electron of trivalent Ce at the Fermi level, which can make an insulator a metal. A partly filled 4f shell has several states in r²SCAN, and a calculation can end in one that is up to 0.1 eV per atom above the lowest. Sm's empty 4f level may really lie below the conduction band, and narrow the gap.", "The gap in r²SCAN+rVV10 is typically 20 to 30% too narrow, by our tests."], "caution": "The crystal's structure or ground state is in some doubt; see the notes after the results.", "structure": {"cell": {"a": 8.202, "c": 23.118}, "sites": [["Rb", "9d", 0.5, 0, 0.5], ["Ce", "3a", 0, 0, 0], ["Sm", "9e", 0.5, 0, 0], ["S", "6c", 0, 0, 0.268], ["S", "18h", 0.1628, 0.8372, 0.0636]], "relaxed_in": "r²SCAN+rVV10", "starting_structure": "a calculated one from the Alexandria database"}, "values": {"mean_charges_e": {"Rb": 0.82, "Ce": 1.97, "Sm": 1.96, "S": -1.29}, "charges_of_unlike_sites_e": {"S1": -1.37, "S2": -1.26}, "mean_basin_volumes_Å3": {"Rb": 28.3, "Ce": 18.4, "Sm": 18.0, "S": 34.3}}, "ground_state": {"method": "r²SCAN+rVV10", "program": "our DFT code", "energy_above_hull_meV_per_atom": 27, "magnetic_order_without_the_4f_moments_of_Sm": "none"}, "notes_on_the_results": {"notes": ["The basins leave out 4% of the cell, where the density is under 0.001 electrons per bohr³.", "The remaining notes are on the crystal's structure and ground state.", "Its Ce comes out tetravalent, with no moment, which is doubtful in a compound without N, O, F or Cl: in our tests Ce was trivalent in all 30 such compounds that had a gap and a measured structure, though most of their formulas ask for that. So the real crystal, if it exists, may have moments on Ce, and then a narrower gap or none, whatever the method's usual error."]}, "run_times": {"this_property": ["Our DFT code, r²SCAN+rVV10 single point with Bader charges (15 atoms, 108 k-points): 23 s on 4 vCPUs (AMD EPYC)."]}}